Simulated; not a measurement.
{"step": "TaH(NH2)Cp2* + H* → Ta(NH2)Cp2* + H2*", "abbreviations": {"Cp": "cyclopentadienyl, C5H5"}, "face": "ε-TaN(10-11)", "about": "Part of a network of reactions for the thermal atomic layer deposition of TaN on itself. The slab was cut from the crystal at rev-vdW-DF2's lattice (a = 5.210, c = 2.913 Å), and is 9.2 Å thick, with its lowest 58% of atoms held and N outermost. In rev-vdW-DF2 it had the lowest surface energy of 12 endings with the film's own formula, of 4 low-index faces that aren't polar, each in its smallest cell. In rev-vdW-DF2's tests of this slab with Cl, CO and an adatom, a finer k-mesh than the energies' moved an energy of adsorption by up to 0.02 eV (0.7%), a wider cell (where the site was the same) by 0.006 eV (0.3%), and more held layers by 0.03 eV (1.1%), where the percentages are of those energies' mean size. Vibrations are taken on a rigid slab, so by the reduced mass the stretch of a bond to one of its N, other than H's, can be a quarter or more too low. The film is taken to be this form of the crystal, though it may grow in another, or be amorphous.", "method": "Plane-wave PAW DFT in our DFT code. rev-vdW-DF2 made the structures and vibrations, from starts that learned potentials proposed, and r²SCAN+rVV10, optB88-vdW and RPBE are single points on those structures. optB88-vdW is close kin to rev-vdW-DF2, so their agreement shows little, and RPBE has no dispersion, so it binds large fragments too weakly. A star marks what is adsorbed. Each fragment is alone in its cell on a clean face, where a film that grows is crowded and rough. Energies are electronic, with no zero-point energy unless they say so. The slab is Ta84N84, with its lowest 98 atoms held, in a cell of 1.96 nm² by 27.5 Å, with a dipole correction. Its k-mesh is 2×2 shifted for structures and 2×2 shifted for energies, which are extrapolated from a Gaussian smearing of 0.2 eV. Each energy had a search for lower electronic states. rev-vdW-DF2's also tested for a magnet, and the other methods have spin only where it found one. Wavenumbers are with the slab held still, so by the reduced mass the stretch of a bond to one of its atoms is too low, by up to about half where that atom is much the lighter. Reactants and products are each at their lowest found, and apart, from runs that aren't among those timed here. For a metal complex that any cycle doses, a whole silane, H2, O2, O3 and N2O, that is only among the forms in which it lands from the gas. Atoms count as bonded within 1.22 times the sum of their covalent radii plus 0.1 Å, and hollows of different stacking aren't told apart.", "search": "The learned potential PET-MAD began 36 scans and 80 guesses with the bonds half made, and refined the lowest, which it also tried at 24 other places. Another learned potential climbed from 32 copies of the lowest tops. DFT tried 2 of the lowest paths, and a lower one may exist. Moves between sites and conformers are taken to be faster than the step. One calculator jumped between all these structures, which is the likely cause of any warning on its trajectory's energy.", "known_errors": ["Against 15 barriers of small molecules on Ru, Rh, Ir and NiAl, derived from measurements (three are those of functionals that match molecular beams, one of them RPBE), the mean absolute error was 0.41 eV (46% of the mean size) in rev-vdW-DF2, 0.50 (55%) in r²SCAN+rVV10, 0.35 (39%) in optB88-vdW and 0.16 (18%) in RPBE. On average rev-vdW-DF2 put the 7 from the gas 0.56 eV (77%) too low, the 5 splittings on the surface 0.29 eV (31%) too low and the 3 recombinations 0.28 eV (22%) too high. In rev-vdW-DF2, 29 differences between them of over 0.2 eV (0.87 on average) were 58% off, and 86% had the right sign. So rev-vdW-DF2 missed our pass mark (0.2 eV and 25%, with differences under 50% off and 85% right in sign). RPBE met it. Trends between faces are barely tested. No measured case had a halogen, a precursor or a large ligand, or was on Mo or a silicide.", "In all 26 whole reactions that were checked against tabulated enthalpies (of metal halides, carbonyls and RuO₄), all four methods put the way from the gaseous precursor to the film too far uphill, by a mean 1.6 to 1.9 eV a molecule (47% to 57% of the mean size). Their spread doesn't show this error, and how it's shared among the steps is unknown.", "A random 162 steps were searched again on PET-MAD alone, about three times as hard and from another seed. In rev-vdW-DF2 its top was over 0.1 eV lower (about 14% of a typical barrier) in 24, and that much higher in 11. Only 10 of the lower ones were converged saddles that lead to the products, and those were at most 0.5 eV lower.", "As a test of the program alone, VASP made r²SCAN+rVV10 single points on the same structures for 1099 steps of smaller fragments without spin. Its barriers differed from our DFT code's by a mean 0.004 eV (0.6% of their mean size), and by at most 0.03."], "outcome": "On the lowest proposed path DFT couldn't converge this step's saddle, so the barrier is only an estimate, which may be too high or too low. The top is no stationary point: DFT relaxed it with its reacting coordinates held where PET-MAD's path was highest, and with springs on any other bond within the adsorbate that was about to part. ", "in_rev-vdW-DF2": {"apart": {"TaH(NH2)Cp2*": "Ta to 2 N and 4 Ta; C to 1 Ta (×3); C to 2 Ta; H to 2 Ta; N to 2 Ta", "H*": "H to 2 Ta", "Ta(NH2)Cp2*": "Ta to 1 N and 3 Ta; C to 1 Ta (×2); H to 1 Ta (×2); C to 2 Ta; N to 1 Ta"}, "at_the_top": {"bonds_to_the_slab_Å": {"Ta1–N(s)": [2.01], "Ta1–Ta(s)": [3.0, 3.17], "C2–Ta(s)": [2.52], "C6–Ta(s)": [2.31, 2.67], "C8–Ta(s)": [2.35], "C10–Ta(s)": [2.38], "H22–Ta(s)": [2.08], "N23–Ta(s)": [2.19], "H26–Ta(s)": [2.09]}, "own_bonds_Å": {"Ta1–C4": 2.27, "C2–C4": 1.53, "C4–C6": 1.54, "C6–C8": 1.51, "C2–C10": 1.4, "C8–C10": 1.44, "Ta1–C12": 2.5, "Ta1–C14": 2.45, "C12–C14": 1.43, "Ta1–C16": 2.43, "C14–C16": 1.42, "Ta1–C18": 2.44, "C16–C18": 1.42, "Ta1–C20": 2.5, "C12–C20": 1.42, "C18–C20": 1.42, "Ta1–N23": 2.19}, "bader_charge_e": -0.62, "bader_charges_e": {"Ta1": 1.7, "C2": -0.18, "C4": -0.3, "C6": -0.37, "C8": -0.33, "C10": -0.13, "C12": -0.16, "C14": -0.18, "C16": -0.14, "C18": -0.16, "C20": -0.12, "N23": -1.27}, "work_function_eV": {"clean": 4.27, "with_it": 3.52}, "d_band_centre_of_the_bonded_atoms_when_clean_eV": 0.88, "largest_move_of_a_slab_atom_Å": 0.2, "wavenumbers_cm-1": "421i 52 65 89 115 126 145 158 162 206 216 255 272 275 288 304 308 387 404 454 475 551 566 573 580 591 654 699 710 734 769 778 785 798 810 813 828 834 858 877 898 910 911 937 984 997 1018 1020 1024 1053 1056 1067 1080 1108 1121 1180 1234 1254 1327 1361 1368 1390 1425 1428 1499 2700 2803 3045 3091 3125 3131 3141 3145 3158 3176 3340 3430 3531"}}, "notes": ["H2* has no energy, as it relaxed to 2 H*.", "Whatever has over nine atoms other than H is in a wider cell than the rest. Each energy is taken against its own cell's clean slab."], "doubts": ["Some of these results are doubtful; see the notes after them."], "notes_on_the_results": {"doubts": ["TaH(NH2)Cp2* has a ring that lies on the slab, and holds its Ta by only one carbon, so it's well on the way to splitting."]}, "run_times": ["a search for a fragment's poses with the learned potential PET-MAD (193 atoms): 4,004 s on 16 vCPUs (Intel Xeon).", "a search for a step's saddles with the learned potential PET-MAD (194 atoms): 6,824 s on 16 vCPUs (AMD EPYC).", "rev-vdW-DF2 search for a saddle and its ends in our DFT code, with the learned potential PET-MAD choosing the steps, 2 runs (194 atoms): 5,203 to 12,535 s each on 16 vCPUs (Intel Xeon).", "rev-vdW-DF2 relaxation of a slab in our DFT code (168 atoms): 202 s on 16 vCPUs (Intel Xeon).", "a run of our DFT code that needed more memory, 2 runs (168 to 194 atoms): 312 to 639 s each on 16 vCPUs (AMD EPYC, Intel Xeon).", "rev-vdW-DF2 single point on a slab in our DFT code, with a search for lower electronic states, 2 runs (168 to 194 atoms): 855 to 890 s each on 32 vCPUs (AMD EPYC).", "r²SCAN+rVV10 single point on a slab in our DFT code, with a search for lower electronic states, 2 runs (168 to 194 atoms): 763 to 1,000 s each on 16 vCPUs (AMD EPYC, Intel Xeon).", "optB88-vdW single point on a slab in our DFT code, with a search for lower electronic states, 2 runs (168 to 194 atoms): 393 to 496 s each on 16 vCPUs (Intel Xeon).", "RPBE single point on a slab in our DFT code, with a search for lower electronic states, 2 runs (168 to 194 atoms): 187 to 431 s each on 16 vCPUs (AMD EPYC, Intel Xeon).", "rev-vdW-DF2 single point on a slab in our DFT code, with a search for lower electronic states (168 atoms): 192 s on 16 vCPUs (AMD EPYC).", "searches for saddles and their ends with a learned potential, and not DFT (194 atoms): 29 s on one shared H100.", "rev-vdW-DF2 force constants of an adsorbate by finite differences in our DFT code, 5 runs (194 atoms): 3,498 to 5,633 s each on 16 vCPUs (AMD EPYC, Intel Xeon)."]}